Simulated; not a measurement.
{"property": "charge levels of a point defect", "host": "monoclinic HfO₂", "formula": "HfO2", "space_group": "P2_1/c", "defect": "a vacancy of Hf", "symbol": "v_Hf", "method": "The defects' values and the gaps are calculated by DFT, and not measured. The main ones are the hybrid HSE06's, with PBE0's and r²SCAN's beside them where those were obtained. The program is the DFT code (and for some runs version 0.2.0), a plane-wave PAW code, at 420 eV, with one mean-value k-point in each supercell. In every functional the cell is held at r²SCAN's lattice, and the host's sites and the distances between them are r²SCAN's. At each charge r²SCAN relaxed many starts in the small cell (sites, bonds made or broken, spins and random moves), and the best of those in the main cell. HSE06 then relaxed the best few at the charges that might be stable, with further starts where a carrier might settle on one atom. PBE0, whose gap is wider, relaxed HSE06's lowest states again. Charged cells have Kumagai and Oba's correction (Phys. Rev. B 89, 195205), by our own code, with the static permittivity. Band edges are the perfect crystal's in the same functional, a hybrid's from a coarse mesh plus r²SCAN's change to a fine one, and they aren't shifted to the measured gap. As a check of the size, r²SCAN's lowest structures were relaxed again in the large cell. There is no spin–orbit coupling, dispersion term or vibrational energy. Each run's spin is collinear and fixed. Open shells with no net spin were tried only on dangling bonds in a covalent crystal, or where some moments had turned over by themselves. Holes on separate anions were mostly tried only with parallel spins, so their net spin is undecided.", "known_error": "Against 60 measured levels of pairs, most of them in Si and none a deep one in an oxide, this method's HSE06 missed by 0.09 eV on average and by at most 0.42, so close levels or spins may be in the wrong order, and 14 of the 60 came out metastable or at or beyond a band's edge. Against 18 measured binding energies HSE06 missed by 0.21 eV on average and by at most 0.74, nearly always binding too strongly. Other functionals' values weren't checked against measurements. Levels in wide-gap oxides and nitrides are probably less sure, since they move with the share of exact exchange. The large cell moved about 95% of r²SCAN's levels and bindings by 0.09 eV or less, though it tends to move a layered host's further. Searching 61 defects again, with three times the random moves, found a lower state in HSE06 for 5 of them, by 0.2 to 0.5 eV, and at 7 of 183 stable charges.", "definitions": "Each charge has the lowest sites, shape and spin that were found for it, so a level may join states on unlike sites. Levels are thermodynamic. Stable charges, structures and unlabelled values are HSE06's. A level at or just beyond an edge is of a localised state, and may lie inside the real gap, above all where HSE06's is too narrow. Another functional's values are for the same charges, from its own valence band, and may lie outside its own gap. They're left out where no such state was obtained in it, or its lowest isn't counted. A state isn't counted if a carrier has over 30% of its weight spread on the far half of the atoms, so shallow, hydrogen-like levels are missing, and such a donor or acceptor shows as charged across the gap. Nor is one in which the host breaks down at an extreme charge, by joining its anions with more holes than the parts bring or by further atoms leaving their sites, though most that have a milder charge's shape do count, as do most pairs with v_O at +2. Such states weren't searched in full. A state's energy is its cell's less the perfect cell's, with its electrons exchanged at the valence band's top and no reservoir for its atoms. Its nearest atoms are in Å from its middle. An atom's moment is the spin in its share of the cell, which can be a neighbour's dangling bond's. A small v is a vacancy.", "notes_with_values_in_HSE06_unless_they_name_another_method": ["Some of these results are doubtful; see the notes after them."], "band_gap_eV": {"HSE06": 5.69, "PBE0": 6.45, "r2SCAN": 4.59}, "stable_charges_in_HSE06": [1, 0, -1, -4], "charge_transition_levels": [{"transition": "(+1/0)", "above_valence_band_eV": {"HSE06": 0.75, "r2SCAN": -0.04}, "below_conduction_band_in_HSE06_eV": 4.94}, {"transition": "(0/-1)", "above_valence_band_eV": {"HSE06": 1.98, "PBE0": 2.36, "r2SCAN": 1.12, "r2SCAN_in_the_large_cell": 1.09}, "below_conduction_band_in_HSE06_eV": 3.71}, {"transition": "(-1/-4)", "above_valence_band_eV": {"HSE06": 2.08, "PBE0": 2.47, "r2SCAN": 1.25, "r2SCAN_in_the_large_cell": 1.24}, "below_conduction_band_in_HSE06_eV": 3.61}], "levels_of_metastable_charges_between": [{"transition": "(-1/-2)", "above_valence_band_eV": {"HSE06": 2.11, "PBE0": 2.49, "r2SCAN": 1.3, "r2SCAN_in_the_large_cell": 1.32}, "below_conduction_band_in_HSE06_eV": 3.58}, {"transition": "(-2/-3)", "above_valence_band_eV": {"HSE06": 2.25, "PBE0": 2.63, "r2SCAN": 1.29, "r2SCAN_in_the_large_cell": 1.26}, "below_conduction_band_in_HSE06_eV": 3.44}, {"transition": "(-3/-4)", "above_valence_band_eV": {"HSE06": 1.89, "PBE0": 2.28, "r2SCAN": 1.15, "r2SCAN_in_the_large_cell": 1.14}, "below_conduction_band_in_HSE06_eV": 3.8}], "states": [{"method": "HSE06", "charge": 1, "stable_for_fermi_levels_eV": [0.0, 0.75], "net_spin_μB": 1, "structure": "One O lies between the sites, with 2 O at 1.40 to 1.42 Å and 1 Hf at 2.68 Å. A 7-fold site of Hf is empty, 1.01 Å from the O. A 3-fold site of O is empty, 1.67 Å from the O. The two empty sites are 2.05 Å apart. Its largest moments, in μB, are 0.67 on O and 0.29 on O.", "energy_eV": {"HSE06": 15736.0}, "of_which_Kumagai_Oba_correction_eV": -0.252, "nearest_atoms": ["O 0.02 0.61 0.09", "O 0.35 1.70 -0.72", "O 0.01 1.04 1.45", "O 2.84 -1.30 0.89", "Hf 2.11 -2.52 -0.73", "Hf 1.64 -0.13 2.09", "O -1.73 -1.32 -1.69", "O -2.60 1.49 0.98", "O -2.07 1.40 -1.94", "O -2.09 -1.44 1.09", "O 1.19 -1.57 -2.34", "O 0.39 -1.61 2.64", "O 0.27 -3.33 -0.82", "O 2.68 1.36 0.81", "O -3.75 -1.68 -2.48"]}, {"method": "HSE06", "charge": 0, "stable_for_fermi_levels_eV": [0.75, 1.98], "net_spin_μB": 0, "structure": "One O lies between the sites, with 2 O at 1.40 to 1.42 Å and 1 Hf at 2.67 Å. A 7-fold site of Hf is empty, 1.01 Å from the O. A 3-fold site of O is empty, 1.67 Å from the O. The two empty sites are 2.05 Å apart.", "energy_eV": {"HSE06": 15736.75}, "of_which_Kumagai_Oba_correction_eV": 0, "nearest_atoms": ["O 0.02 0.60 0.10", "O 0.35 1.69 -0.72", "O 0.01 1.05 1.45", "O 2.84 -1.30 0.89", "Hf 2.12 -2.52 -0.74", "Hf 1.64 -0.13 2.09", "O -1.62 -1.34 -1.72", "O -2.09 -1.43 1.08", "O -2.60 1.49 0.98", "O -2.09 1.40 -1.94", "O 1.24 -1.60 -2.37", "O 0.39 -1.60 2.63", "O 0.30 -3.35 -0.82", "O 2.68 1.36 0.80"], "next_state_found": {"method": "HSE06", "higher_by_eV": {"HSE06": 0.48}, "net_spin_μB": 2, "structure": "One O lies between the sites, with 1 O at 1.19 Å. A 7-fold site of Hf is empty, 1.11 Å from the O. A 3-fold site of O is empty, 1.32 Å from the O. The two empty sites are 2.05 Å apart. Its largest moments, in μB, are 1.04 on O and 0.81 on O."}}, {"method": "HSE06", "charge": -1, "stable_for_fermi_levels_eV": [1.98, 2.08], "net_spin_μB": 1, "structure": "One O lies between the sites, with 1 O at 1.30 Å and 1 Hf at 2.73 Å. A 7-fold site of Hf is empty, 1.38 Å from the O. A 3-fold site of O is empty, 1.31 Å from the O. The two empty sites are 2.05 Å apart. Its largest moments, in μB, are 0.64 on O and 0.32 on O.", "energy_eV": {"HSE06": 15738.73}, "of_which_Kumagai_Oba_correction_eV": 0.42, "nearest_atoms": ["O 0.33 0.39 -0.27", "O 0.31 1.64 -0.65", "O 2.68 -1.17 1.05", "Hf 1.35 0.05 2.24", "Hf 1.97 -2.39 -0.55", "O -0.30 1.01 2.12", "O -1.78 -1.24 -1.55", "O -2.24 -1.33 1.26", "O -2.22 1.50 -1.76", "O -2.78 1.59 1.14", "O 0.13 -3.22 -0.63", "O 1.12 -1.55 -2.27", "O 0.29 -1.61 2.80", "O 2.52 1.51 1.01"], "next_state_found": {"method": "HSE06", "higher_by_eV": {"HSE06": 0.08}, "net_spin_μB": 1, "structure": "One O lies between the sites, with 1 O at 1.30 Å and 1 Hf at 2.35 Å. A 7-fold site of Hf is empty, 1.90 Å from the O. A 3-fold site of O is empty, 1.00 Å from the O. The two empty sites are 2.04 Å apart. Its largest moments, in μB, are 0.51 on O and 0.42 on O."}}, {"method": "HSE06", "charge": -2, "stable_for_fermi_levels_eV": null, "net_spin_μB": 0, "structure": "One O lies between the sites, with 1 O at 1.43 Å and 2 Hf at 2.20 to 2.47 Å. A 7-fold site of Hf is empty, 2.13 Å from the O. A 3-fold site of O is empty, 1.31 Å from the O. The two empty sites are 2.04 Å apart.", "energy_eV": {"HSE06": 15740.837}, "of_which_Kumagai_Oba_correction_eV": 0.985}, {"method": "HSE06", "charge": -3, "stable_for_fermi_levels_eV": null, "net_spin_μB": 1, "structure": "A 7-fold site of Hf is empty. Its largest moments, in μB, are 0.79 on O.", "energy_eV": {"HSE06": 15743.085}, "of_which_Kumagai_Oba_correction_eV": 1.832}, {"method": "HSE06", "charge": -4, "stable_for_fermi_levels_eV": [2.08, 5.69], "net_spin_μB": 0, "structure": "A 7-fold site of Hf is empty.", "energy_eV": {"HSE06": 15744.971}, "of_which_Kumagai_Oba_correction_eV": 2.792, "nearest_atoms": ["O 1.17 -1.65 -0.71", "O 1.85 1.12 0.28", "O -0.74 1.59 -1.57", "O 0.70 -0.65 2.17", "O -1.23 1.70 1.27", "O -1.78 -1.25 1.14", "O -1.29 -1.16 -1.78"]}], "search": {"charges_tried": [-6, -5, -4, -3, -2, -1, 0, 1, 2], "r2SCAN_relaxations_in_the_small_cell": 726, "r2SCAN_relaxations_in_the_main_cell": 55, "HSE06_relaxations": 46}, "host_crystal": {"lattice": "relaxed in r²SCAN", "primitive_cell_Å": ["5.1140 0.0000 -0.0063", "0.0000 5.1815 0.0000", "-0.8642 0.0000 5.2243"], "atoms_Å": ["Hf 0.8923 0.2168 1.5230", "Hf 3.3574 4.9648 3.6950", "Hf 3.7896 2.8075 1.0828", "Hf 0.4602 2.3740 4.1351", "O -0.1845 3.8465 2.7241", "O 4.4343 1.3350 2.4938", "O 4.0022 1.2557 5.1060", "O 0.2476 3.9258 0.1120", "O 1.6318 0.8613 3.4243", "O 2.6180 4.3202 1.7937", "O 2.1859 3.4521 4.4058", "O 2.0639 1.7294 0.8121"], "static_permittivity_in_r2SCAN_xx_yy_zz": [19.8, 18.3, 15.0], "supercells": {"small": {"atoms": 96, "nearest_image_Å": 10.6}, "main": {"atoms": 144, "nearest_image_Å": 12.4, "matrix": [[-1, 2, -1], [1, 2, 1], [2, -1, -1]], "k_point": [0.23, -0.23, -0.208]}, "large": {"atoms": 288, "nearest_image_Å": 15.9}}}, "notes_on_the_results": {"notes_with_values_in_HSE06_unless_they_name_another_method": ["v_Hf(+1) is metastable: in r²SCAN the same atoms are 0.15 eV lower as another defect, which isn't counted and wasn't itself searched. There: One O lies 0.82 Å from a 7-fold site of Hf, with 2 O at 1.31 to 1.41 Å. A 3-fold site of O is empty, 1.85 Å from the O. Its largest moments, in μB, are 0.39 on O and 0.38 on O.", "v_Hf(+1) has more of the host's atoms off their sites than at -4, so its further carriers may be held by the rearranged host as much as by the defect.", "v_Hf(+1) wasn't searched in full, and its shape wasn't carried to further charges or to pairs, so a pair's binding against it may be too weak.", "v_Hf(0) has more of the host's atoms off their sites than at -4, so its further carriers may be held by the rearranged host as much as by the defect.", "v_Hf(-1) has more of the host's atoms off their sites than at -4, so its further carriers may be held by the rearranged host as much as by the defect.", "v_Hf(-4) has a charge correction of 2.8 eV, so its energy is less sure.", "v_Hf(+2) has a state in which atoms of the host have joined or left their sites to take the further holes, which isn't counted. It would lie under the less positive charges for a Fermi level below 0.83 eV.", "In HSE06 the host traps a hole by itself, 0.10 eV from the band's edge, so a further one that a defect holds no more than 0.05 eV deeper isn't counted."]}, "run_times": ["search of many r²SCAN relaxations, four at a time, in the small cell, 9 runs (95 atoms): 2,551 to 11,410 s each on 16 vCPUs (AMD EPYC).", "r²SCAN relaxation, in the main cell, 56 runs: 79 to 635 s each on 8 vCPUs (AMD EPYC).", "HSE06 band edges, in the primitive cell (12 atoms): 17 s on 32 vCPUs (AMD EPYC).", "r²SCAN band edges, in the primitive cell, 2 runs (12 atoms): 8 to 42 s each on 32 vCPUs (AMD EPYC).", "HSE06 relaxation, in the main cell, 47 runs: 7 to 36 s each on one H100.", "r²SCAN relaxation, in the large cell: 94 s on 32 vCPUs (AMD EPYC).", "r²SCAN relaxation, in the large cell, 5 runs: 7 to 15 s each on one H100.", "PBE0 relaxation, in the main cell, 6 runs: 6 to 11 s each on one H100.", "PBE0 band edges, in the primitive cell (12 atoms): 15 s on 32 vCPUs (AMD EPYC)."]}